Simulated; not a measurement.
{"film": "amorphous InGaZnO₄ of low density (5.24 g/cm³)", "defect": "one added H", "method": "Plane-wave PAW DFT in VASP 6.6.1, with the potentials In_d, Ga_d_GW, Zn, O and H, at 450 eV, in a periodic amorphous cell of about 72 metal atoms, made self-consistent at the one k-point (¼, ¼, ¼). Each run begins with a rough one in PBEsol, which in a charged cell gives a BRMIX warning, as it starts from neutral atoms. Every run is a single point at a structure that r²SCAN relaxed in our DFT code, in a cell that a learned potential had quenched. A defect's structure is a minimum from a search about one site. It needn't be the lowest there, nor its charge the stable one. The cell has one defect for about 100 O, and a uniform background cancels any charge. Its O are matched to the perfect film's by the least movement, which also names any vacant site, and a distance from the defect is from the nearest of that site and its H. r²SCAN and LAK are meta-GGAs, and HSE06 is a screened hybrid. A shift is a core electron's binding energy, as XPS sees it, less its element's mean in the perfect cell. An initial-state shift has no hole, and is that of the depth of r²SCAN's 1s level, for the metals too. A shift with the hole comes from the cost in total energy of taking an electron from one atom's O 1s, In 3d, Ga 2p or Zn 2p shell and out of the cell, while the valence electrons relax, without spin, and the atoms and the other core electrons are held. That cost less the 1s level's depth is set against its mean over eight O, or two atoms of that metal, drawn at random from the perfect cell, and the difference is added to the initial-state shift. A defect's cell is aligned with the perfect one on the levels of the half of the atoms that lie furthest from the defect. The atoms described are any hydroxyl's O, the nearest metal to any H on metal and, where electrons are trapped, the nearby metal or pair of metals whose spheres gain most s electrons in r²SCAN. Beside an H, those must also match the metals that hold the electrons in our DFT code. If that leaves no O or no metal, the most changed one is added, which is that within 4 Å whose 1s level the defect moves most, up or down. In, Ga and Zn count as bonded to O within 2.65, 2.35 and 2.5 Å, and to H within 2.45, 2.2 and 2.25, and H to O within 1.3.", "film's_making": "The film is modelled by 8 cubic, periodic and stoichiometric cells of 168 atoms, with no surface and no hydrogen of their own. A learned potential cooled each from a melt, at 10 K/ps from 1,900 to 700 K, in a swollen box that it then released, which left it less dense, with wider voids. r²SCAN relaxed the cells to zero pressure, though a cube keeps a shear stress of about 1 GPa, and aged them: it put a vacancy (neutral, and +2) or a proton at each O, or a hydride beside each metal atom, relaxed, undid that and relaxed again, and kept any form that was over 0.04 eV lower with no O–O or metal–metal bond. A wider search can still find lower ones. A sputtered or ALD film isn't made so, and its structure may differ.", "known_errors": "An initial-state shift can have the wrong sign beside a defect: in our first 450 or so defects, r²SCAN's hole added 0.4 to 1.0 eV at a hydroxyl, and took 0.3 to 1.0 eV from a metal with trapped electrons, 0.2 ± 0.1 from a hydride's metal and 0.1 ± 0.2 from an O beside a vacancy. Beside a charged defect that was alone, with no free carriers, the shifts would be roughly 0.2 eV higher for each positive charge and lower for each negative one, which can be 100% of them, and that isn't added. The few drawn atoms leave the zero of the shifts with a hole unsure by about 0.04 eV, or 8% of a shift of 0.5 eV. In five defects' cells, a cutoff of 600 eV or four k-points moved r²SCAN's shifts by at most 0.01 eV, or 2% of their mean size. Between gases, such shifts were within about 5% of those of PySCF with all electrons, though each metal had only two or three gases. No larger cell was tried, and no second code has repeated a film.", "lab_check": "Against hydroxyls' measured O 1s shifts in eight crystalline hydroxides and oxyhydroxides, r²SCAN's were 14% (0.16 eV) off on average, mostly too small, which passes our bar of 25%. LAK's and HSE06's were 12% off. In amorphous InGaZnO₄, ZnGa₂O₄ and ZnAl₂O₄, seven separations of O 1s from a metal's line, less the same in that metal's own oxide, were 92% (0.23 eV) off in r²SCAN, which misses that bar, though the sources themselves scatter by 0.1 to 0.3 eV. The shifts of metal–metal bonds in GaSe and InSe had the right sign and were 33% too small, but are too few for a test. No shift at a vacancy or a hydride was checked.", "series": "XPS shifts: added H atoms in amorphous InGaZnO₄ of low density (5.24 g/cm³)", "cell": {"name": "cell 5, site 151", "atoms_with_no_defect": "In24 Ga24 Zn24 O96", "side_Å": 13.19, "film's_density_g/cm³": 5.24}, "charge": "−1", "hydrogen_is": "a hydroxyl", "atoms_within_4_Å_of_the_defect_or_described_below,_by_their_numbers_in_this_cell,_xyz_in_Å": "H 168: 0.00 0.00 0.00; O 164: 0.62 0.15 0.72; O 100: -1.37 -0.03 -1.83; Zn 70: -1.38 1.72 -1.06; In 21: 0.37 -1.18 2.36; O 85: 1.87 -1.45 -1.26; O 154: 0.28 2.59 -0.69; Zn 59: 2.70 -0.42 0.34; In 8: 0.00 -1.60 -2.38; In 9: 1.18 2.36 1.12; O 151: -2.71 1.35 0.48; O 108: -1.39 0.07 2.96; O 72: 2.86 1.31 1.61; O 88: 2.48 -1.66 1.90; Ga 42: -2.20 1.81 2.18; O 131: -0.44 2.50 2.55; O 116: -1.00 -3.22 -1.29; O 129: -0.59 -2.98 2.04", "about_this_form": ["A wider search in r²SCAN has since found a lower form at this site and charge.", "In r²SCAN this form's highest filled level lies over the conduction edge or within 0.3 eV of it, so in a larger cell the band may take its electrons.", "Its H is bonded as at charge +1, and metals nearby trap the two further electrons. Except in Ga-rich films with no In, such forms nearly always lie over their site's form at +1 in HSE06, even with the Fermi level at the conduction edge."], "atoms": [{"line": "O 1s of atom 164", "is": "a hydroxyl's O", "neighbours_(and_how_many_O_each_metal_has)": "In at 2.12 Å (5 O), Zn at 2.19 Å (5 O), In at 2.32 Å (5 O); H at 0.967 Å", "from_the_defect_Å": 0.97, "in_the_perfect_film": "In at 2.08 Å (5 O), In at 2.10 Å (4 O), Zn at 2.29 Å (5 O), In at 2.37 Å (5 O)", "moved_from_there_Å": 0.22, "initial-state_shift_in_r²SCAN_eV": 0.72, "of_which_the_change_from_the_perfect_film_eV": 0.85, "shift_with_the_hole_eV": {"r²SCAN": 1.36, "LAK": 1.47, "HSE06": 1.36}}, {"line": "In 3d of atom 8", "is": "a metal with a share of the trapped electrons", "neighbours": "O at 2.16, 2.18 and 2.19 Å; nearest metal Ga at 3.07 Å", "from_the_defect_Å": 2.86, "in_the_perfect_film": "O at 2.05, 2.05, 2.09 and 2.10 Å; nearest metal Zn at 3.24 Å", "moved_from_there_Å": 1.44, "s_electrons_gained_in_r²SCAN": 0.2, "initial-state_shift_in_r²SCAN_eV": 0.14, "of_which_the_change_from_the_perfect_film_eV": -0.18, "shift_with_the_hole_eV": {"r²SCAN": -1.24, "LAK": -1.24, "HSE06": -1.51}}], "other_atoms_within_4_Å": {"columns": "the atom (and its neighbours), its distance from the defect in Å, its initial-state shift in r²SCAN, and the change in that from the perfect film, in eV", "rows": ["O 100 (InGaZn) 2.29 0.06 -0.20", "Zn 70 (4 O) 2.44 -0.08 0.10", "In 21 (5 O) 2.67 0.14 0.17", "O 85 (InGaZn) 2.68 -0.24 -0.26", "O 154 (In2Zn) 2.69 -0.64 -0.02", "Zn 59 (5 O) 2.75 -0.17 0.02", "In 9 (5 O) 2.87 -0.19 -0.08", "O 151 (Ga2Zn) 3.06 0.19 -0.05", "O 108 (In3Ga) 3.27 0.00 0.03", "O 72 (InGaZn) 3.54 0.00 -0.11", "O 88 (In2Zn2) 3.54 -0.18 0.03", "Ga 42 (5 O) 3.59 0.47 0.01", "O 131 (In3Ga) 3.60 0.30 -0.05", "O 116 (In3) 3.61 -0.14 -0.36", "O 129 (InGa2) 3.66 0.62 -0.05"]}, "initial-state_shifts_in_r²SCAN_of_the_cell's_95_O_other_than_a_hydroxyl's": {"mean_change_from_the_perfect_film_of_the_10_within_4_Å_eV": -0.1, "greatest_eV": {"here": 0.93, "at_the_same_sites_in_the_perfect_film": 1.01}, "number_over_+0.8_eV": {"here": 1, "at_the_same_sites_in_the_perfect_film": 1}}, "rough_addition_to_the_shifts_beside_the_defect_if_it_were_alone,_with_no_background_or_free_carriers,_as_a_point_charge_in_the_film's_calculated_static_permittivity_eV": -0.26, "mean_seconds_for_one_hole_on_16_vCPUs,_with_the_last_two_starting_from_r²SCAN's_orbitals": {"the start in PBEsol": 244, "r²SCAN": 414, "LAK": 576, "HSE06": 2624}, "run_times": ["r²SCAN ground state, with core levels and field gradients, in VASP, 2 runs (168 to 169 atoms): 705 to 764 s each on 16 vCPUs (Intel Xeon).", "single points with a core hole in r²SCAN, then LAK, then HSE06, in VASP, 2 runs (169 atoms): 2,702 to 5,017 s each on 16 vCPUs (AMD EPYC).", "LAK ground state, with core levels and field gradients, in VASP (169 atoms): 497 s on 16 vCPUs (Intel Xeon).", "HSE06 ground state, with core levels and field gradients, in VASP (169 atoms): 2,682 s on 16 vCPUs (AMD EPYC)."]}